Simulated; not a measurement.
{"subject": "Segregation of O to the coincidence interface of Cu(111) with N-terminated TiN(111)", "series": ["Guests at the coincidence interface of Cu(111) with N-terminated TiN(111), in which the guest changes", "O at the interfaces of Cu (fcc), in which the other material or the faces that meet changes"], "method": "Plane-wave PAW r²SCAN, at a cutoff of 540 eV, with no spin–orbit coupling, zero-point energy or entropy. The periodic cell has 147 sites and one guest for every 0.66 nm² of the interface, 8.8 Å from its images. Its size is fixed, and its second interface, whose atoms are held, is 14.0 Å away across the Cu. The learned potential PET-MAD proposed forms at the interface from 49 starts. r²SCAN relaxed 8 of those forms, mostly the likeliest to be lowest. The perfect crystal, in a cell of 108 sites, was searched likewise. The starts had the guest both on sites and in holes, and an atom that it replaces goes to the perfect crystal. A guest beside a vacancy wasn't tried, and a large one may lie lower there. Nor was it tried on the sites of the TiN or inside that, where it may lie lower. Relaxations ran to 0.015 eV/Å, looser than the program's default, on 6 k-points with a Gaussian smearing of 0.25 eV. Each energy is a single point on 36 k-points, at a smearing of 0.15 eV, with a search for lower electronic states, extrapolated to no smearing. In those the program solves a few k-points and interpolates to the rest, which isn't its default, and the search's trials take a coarser mesh. The other cells' meshes are about as dense. The other methods are such single points on r²SCAN's lowest structures, scaled to their own volume of Cu: PBEsol (510 eV, lengths × 0.9964) and RPBE (510 eV, lengths × 1.0269). Neighbours are an element's atoms up to 1.25 times as far as its nearest. A segregation energy is a form's energy less that of the guest's lowest form in the perfect crystal, so a negative one means that the interface binds it. Whether the guest would dissolve or precipitate isn't tested.", "known_errors": "In our tests on 6 cases at interfaces, twice the area moved the lowest segregation energy by 0.04 eV on average (8% of the mean size, and at most 0.11 eV), and the change in the work of separation by 0.07 eV on average (8% of the mean size, and at most 0.18 eV). Harder searches on other potentials found a form over 0.05 eV lower, in the bulk or at the interface, in none of 20 random cases, and on the faces in 4 of 20. None of those tests had a compound wire or SiO2. ", "lab_check": "Too few measurements could be compared to pass or fail our segregation energies at interfaces. Against the only one, a loosely measured enthalpy at Al's interface with Al₂O₃, r²SCAN bound the guest too weakly, by 57% of the measured size.", "clean_interface": {"method": "r²SCAN", "surface_cells_of_wire_and_partner": [4, 3], "angle_between_their_shortest_lattice_vectors_deg": 30.0, "wire_strain_percent": 0, "partner_principal_strains_percent": [-2.4, -2.4], "wire_thickness_A": 14.0, "partner_thickness_A": 8.9, "wire_atoms_in_a_full_layer": 12, "wire_atoms_added_at_the_interface": 0, "wires_outer_layers": [{"atoms": 12, "spacing_from_the_partners_first_layer_A": 1.69}], "pairs_across_the_interface": {"Cu-N": {"shortest_A": 1.9, "within_2.44_A": {"pairs_per_nm2": 31.6, "mean_A": 2.13}}, "Cu-Ti": {"shortest_A": 2.81, "within_3.5_A": {"pairs_per_nm2": 27.1, "mean_A": 3.06}}}, "work_of_separation_J_m2": 2.07, "work_of_parting_one_layer_within_the_wire_J_m2": 3.47, "found_by": "learned potentials' searches over translations and the number of the wire's atoms, with the lowest forms relaxed in r²SCAN. The orientation and termination were chosen, and the interface was kept sharp."}, "in_the_perfect_crystal": [{"form": "interstitial", "r²SCAN": {"nearest_site_of_the_clean_cell_A": 1.79, "guest_to_neighbours_A": {"Cu": [1.96, 1.96, 1.96, 1.96, 1.97, 1.97]}, "guest_Voronoi_volume_A3": 7.6, "largest_move_of_the_host_A": 0.18, "guest_Bader_charge_e": -1.17}}, {"form": "in place of Cu", "r²SCAN": {"site_without_the_guest": {"neighbours": "12 Cu at a mean 2.53 Å", "Voronoi_volume_A3": 11.4}, "guest_off_that_site_A": 0.98, "guest_to_neighbours_A": {"Cu": [2.0, 2.0, 2.0, 2.01]}, "guest_Voronoi_volume_A3": 10.8, "largest_move_of_the_host_A": 0.07, "guest_Bader_charge_e": -1.06, "above_the_lowest_eV": 0.28}}], "at_the_interface": [{"form": "in place of Cu, 1.7 Å from the plane", "such_places_per_nm2": 13.55, "r²SCAN": {"site_without_the_guest": {"neighbours": "2 N at a mean 2.17 Å, 9 Cu at a mean 2.53 Å and 3 Ti at a mean 3.28 Å", "Voronoi_volume_A3": 10.9}, "guest_off_that_site_A": 0.91, "guest_to_neighbours_A": {"Cu": [1.91, 1.96, 2.07, 2.23]}, "guest_Voronoi_volume_A3": 10.4, "largest_move_of_the_host_A": 0.19, "guest_Bader_charge_e": -1.04, "segregation_energy_eV": -0.4}}, {"form": "in place of Cu, 1.6 Å from the plane (the tightest site)", "such_places_per_nm2": 4.52, "r²SCAN": {"site_without_the_guest": {"neighbours": "1 N at a mean 1.90 Å and 9 Cu at a mean 2.50 Å", "Voronoi_volume_A3": 10.6}, "guest_off_that_site_A": 0.69, "guest_to_neighbours_A": {"Cu": [1.95, 1.95, 1.95], "N": [2.63]}, "guest_Voronoi_volume_A3": 10.4, "largest_move_of_the_host_A": 0.06, "guest_Bader_charge_e": -1.03, "segregation_energy_eV": -0.16}}, {"form": "interstitial, 1.7 Å from the plane", "such_places_per_nm2": 4.52, "r²SCAN": {"nearest_site_of_the_clean_cell_A": 1.72, "guest_to_neighbours_A": {"Cu": [1.94, 1.95, 1.95, 2.02, 2.03, 2.03], "N": [2.67]}, "guest_Voronoi_volume_A3": 7.7, "largest_move_of_the_host_A": 0.23, "guest_Bader_charge_e": -1.16, "segregation_energy_eV": -0.04}}, {"form": "interstitial, 1.7 Å from the plane", "such_places_per_nm2": 13.55, "r²SCAN": {"nearest_site_of_the_clean_cell_A": 1.69, "guest_to_neighbours_A": {"Cu": [1.92, 1.94, 1.95, 1.96, 2.02, 2.07]}, "guest_Voronoi_volume_A3": 7.8, "largest_move_of_the_host_A": 0.32, "guest_Bader_charge_e": -1.17, "segregation_energy_eV": 0.1}}, {"form": "interstitial, 1.6 Å from the plane", "such_places_per_nm2": 13.55, "r²SCAN": {"nearest_site_of_the_clean_cell_A": 1.0, "guest_to_neighbours_A": {"Cu": [1.93, 1.96, 1.97, 2.0, 2.06]}, "guest_Voronoi_volume_A3": 8.6, "largest_move_of_the_host_A": 1.01, "guest_Bader_charge_e": -1.12, "segregation_energy_eV": 0.15}}, {"form": "in place of Cu, 2.8 Å from the plane", "such_places_per_nm2": 13.55, "r²SCAN": {"site_without_the_guest": {"neighbours": "12 Cu at a mean 2.52 Å", "Voronoi_volume_A3": 11.4}, "guest_off_that_site_A": 0.84, "guest_to_neighbours_A": {"Cu": [1.87, 1.96, 1.97]}, "guest_Voronoi_volume_A3": 10.9, "largest_move_of_the_host_A": 0.17, "guest_Bader_charge_e": -1.03, "segregation_energy_eV": 0.3}}, {"form": "in place of Cu, 3.5 Å from the plane (the roomiest site)", "such_places_per_nm2": 4.52, "r²SCAN": {"site_without_the_guest": {"neighbours": "12 Cu at a mean 2.53 Å", "Voronoi_volume_A3": 11.5}, "guest_off_that_site_A": 1.12, "guest_to_neighbours_A": {"Cu": [1.97, 1.97, 1.99, 1.99]}, "guest_Voronoi_volume_A3": 10.7, "largest_move_of_the_host_A": 0.08, "guest_Bader_charge_e": -1.06, "segregation_energy_eV": 0.42}}], "lowest_form": {"segregation_energy_eV": {"r²SCAN": -0.4, "PBEsol": -0.35, "RPBE": -0.46}, "agreement": "The methods agree on the sign. In r²SCAN, PBEsol and RPBE the interface binds the guest. They span 0.11 eV, or 24% of the largest."}, "cohesion": {"method": "The cell is parted between its two materials by 13 Å of vacuum, with a dipole correction, and relaxed. The change in the work of separation is the guest's energy on the faces less that in its lowest form at the interface (Rice and Wang's measure), so a positive one strengthens it and a negative one embrittles it. This is ideal brittle parting, with no plasticity, and it matters only as far as the guest gathers there. r²SCAN relaxed 6 forms on the faces, all but one from the potential. The two materials stay joined at the cell's second interface.", "lab_check": "This sort missed its lab check, of the sign of a guest's effect on adhesion. With the guest in the lowest form that counted on either face, r²SCAN (in some cases r²SCAN+rVV10) had the right sign in 12 of 13 cases where it lowers a measured adhesion, and in 6 of 11 where it raises one (3 of 11 before we found values on oxides' faces unsound, and stopped counting them). With the guest kept on the wire's face those were 9 of 13 and 9 of 11. Most of the measurements are loose, and a bare face can be far more reactive than a real one.", "with_the_guest_on_the_face_of_the_wire": {"form": "added, 1.2 Å beyond the outermost plane of the face of Cu", "r²SCAN": {"guest_to_neighbours_A": {"Cu": [1.87, 1.87, 1.87]}, "largest_move_of_the_host_A": 0.13, "guest_Bader_charge_e": -1.01, "change_in_work_function_eV": 0.29, "segregation_energy_eV": -1.88}, "change_in_work_of_separation_eV_per_guest": {"r²SCAN": -1.48, "PBEsol": -1.66, "RPBE": -1.37}}, "with_the_guest_on_the_face_of_the_other_material": {"form": "added, on an atom of Ti that has come out through the N layer of the face of TiN", "r²SCAN": {"guest_to_neighbours_A": {"Ti": [1.62]}, "largest_move_of_the_host_A": 1.9, "guest_Bader_charge_e": -0.85, "change_in_work_function_eV": 1.14}}}, "structure": {"about": "The lowest form at the interface, relaxed in r²SCAN, in Å, from the guest outwards. The interface is normal to z.", "cell": [[7.585, 4.379, 0.0], [-7.585, 4.379, 0.0], [0.0, 0.0, 22.909]], "atoms": "O 0.00 0.00 0.00; Cu -1.05 0.79 -1.39; Cu 0.29 -1.52 -1.20; Cu 1.52 0.74 -1.19; Cu -2.12 -0.01 0.68; Cu -0.89 2.14 0.84; Cu -0.91 -2.20 0.89; Cu 1.59 2.18 0.93; Cu 1.57 -2.21 0.90; N 0.32 1.50 2.47; N 0.32 -1.51 2.48; Cu 2.85 -0.01 0.71; Cu -2.28 -1.51 -1.27; Cu 0.30 2.93 -1.25; N -2.20 -0.01 2.58; Cu 2.83 -1.48 -1.24; Cu -0.98 -0.75 -3.33; Ti 1.13 -0.01 3.43; Cu 0.29 1.47 -3.34; Cu 1.54 -0.73 -3.29; Cu -3.52 0.72 -1.24; N 2.85 -0.01 2.58; Cu -2.24 2.93 -1.20; Cu -0.99 -3.65 -1.23; Ti -1.35 1.46 3.51; Ti -1.35 -1.47 3.52; Cu -3.46 2.19 0.86; Cu -3.45 -2.22 0.86; Cu -2.27 1.47 -3.34; Cu 4.07 0.71 -1.24; Cu 0.29 -2.92 -3.29; N -2.22 2.92 2.46; N -2.22 -2.93 2.46; Cu 2.80 1.45 -3.27; Cu -4.66 -0.01 0.87; Ti 1.17 2.92 3.56; Ti 1.17 -2.93 3.56; Cu -3.51 -0.74 -3.30; N -0.52 -0.01 4.85; Cu -2.24 -2.94 -3.31; Cu -0.98 3.64 -3.30; Cu -4.78 -1.48 -1.17; Ti -3.89 -0.01 3.55; Cu 4.07 -0.74 -3.31; Ti 3.69 1.46 3.55; Ti 3.69 -1.48 3.55; Cu 0.29 -0.01 -5.37; N 2.00 1.45 4.86; N 2.00 -1.46 4.86; Cu 5.42 -0.03 0.86; N -4.73 1.45 2.47; N -4.73 -1.46 2.48; N -0.53 2.91 4.87; N -0.53 -2.93 4.87; Cu -2.24 -0.01 -5.38; Cu -0.97 -2.20 -5.37; Cu -0.97 2.19 -5.38; N -3.05 1.45 4.86; N -3.05 -1.47 4.86; Cu -4.78 1.46 -3.31; Cu 1.55 -2.19 -5.36; Cu 1.56 2.19 -5.37; Cu 2.82 0.00 -5.36; Cu -6.01 0.74 -1.23; Ti 0.31 1.45 6.08; Ti 0.32 -1.46 6.08; Ti -2.22 -0.01 6.09; N 4.53 -0.01 4.86; Ti 2.83 -0.01 6.08; Cu -3.50 -2.20 -5.35; Cu -3.51 2.19 -5.38; Cu -6.02 -0.73 -3.29; Ti -2.22 2.91 6.09; Ti -2.22 -2.93 6.09; Ti 6.21 -0.01 3.54; Cu -4.76 0.00 -5.36; Cu -7.24 -0.02 0.71; N -5.58 -0.01 4.87; N 1.15 -0.01 7.32; Cu -0.97 0.72 -7.44; Cu 0.29 -1.47 -7.42; Cu 5.35 -0.01 -5.36; N -1.37 1.45 7.32; N -1.37 -1.47 7.31; Cu 1.56 0.73 -7.43; N -7.27 -0.01 2.61; Ti -4.74 1.45 6.10; Ti -4.74 -1.46 6.10; Cu -2.24 -1.48 -7.43; N 1.15 2.91 7.32; N 1.15 -2.92 7.32; Cu 0.30 2.91 -7.43; Cu 2.82 -1.47 -7.43; Cu -3.50 0.73 -7.44; Cu -2.24 2.91 -7.42; N -3.90 -0.01 7.32; N 3.68 1.45 7.32; N 3.68 -1.47 7.32; Cu -0.97 -3.66 -7.43; Cu 4.09 0.72 -7.43; Ti -0.53 -0.01 8.64; Cu -4.76 -1.47 -7.42; Ti 1.99 1.46 8.64; Ti 1.99 -1.47 8.64; Cu -7.29 -0.01 -5.36; Ti -0.54 2.91 8.64; Ti -0.54 -2.92 8.64; Ti -3.06 1.46 8.64; Ti -3.06 -1.47 8.64; Ti -7.27 -0.01 6.10; Cu -0.96 -0.75 -9.48; Cu -6.02 0.72 -7.43; N 6.21 -0.01 7.32; Cu 1.55 -0.74 -9.48; Cu 0.30 1.45 -9.53; Ti 4.53 -0.01 8.64; N 0.31 1.45 9.72; N -2.22 -0.01 9.58; N 0.31 -1.47 9.73; Cu -2.22 1.46 -9.49; Cu 0.31 -2.92 -9.48; N 2.84 -0.01 9.58; Cu 2.84 1.46 -9.48; Cu -3.50 -0.74 -9.48; Cu -0.98 3.64 -9.48; Cu -2.23 -2.93 -9.53; Ti -5.58 -0.01 8.64; Cu 4.10 -0.75 -9.48; N -2.22 -2.93 9.72; N -2.22 2.91 9.73; Cu -4.76 1.45 -9.53; N -4.75 1.45 9.72; N -4.75 -1.47 9.73; Cu -6.01 -0.75 -9.48; Cu 0.29 0.00 11.33; Cu -0.94 2.20 11.33; Cu -0.94 -2.22 11.33; Cu 1.58 2.16 11.33; Cu -2.22 -0.01 -11.43; Cu 1.59 -2.18 11.33; Cu 2.84 -0.01 -11.43; N -7.28 -0.01 9.58; Cu -3.47 2.16 11.33; Cu -3.47 -2.18 11.33; Cu -4.77 0.00 11.33; Cu 5.34 0.00 11.33; Cu -7.28 -0.01 -11.43"}, "run_times": ["relaxations with the learned potential PET-MAD, which propose the guest's sites, 4 runs (108 to 147 atoms): 90 to 701 s each on 16 vCPUs (AMD EPYC, Intel Xeon).", "r²SCAN relaxation, 15 runs (108 to 148 atoms): 102 to 2,714 s each on 8 vCPUs (AMD EPYC, Intel Xeon).", "r²SCAN single point, with a search for lower electronic states, in the DFT code, 13 runs (108 to 148 atoms): 39 to 83 s each on one H200.", "PBEsol stresses of the perfect crystal, for its lattice, in the DFT code (1 atoms): 4 s on 16 vCPUs (AMD EPYC).", "PBEsol single point, with a search for lower electronic states, in the DFT code, 7 runs (108 to 148 atoms): 24 to 50 s each on one H200.", "RPBE stresses of the perfect crystal, for its lattice, in the DFT code (1 atoms): 5 s on 16 vCPUs (AMD EPYC).", "RPBE single point, with a search for lower electronic states, in the DFT code, 7 runs (108 to 148 atoms): 28 to 45 s each on one H200.", "r²SCAN single point, with a search for lower electronic states, in the DFT code (147 atoms): 943 s on 16 vCPUs (AMD EPYC).", "r²SCAN single point, with a search for lower electronic states, in the DFT code, 2 runs (148 atoms): 57 to 83 s each on one H100.", "r²SCAN relaxation, 7 runs (147 to 148 atoms): 16 to 49 s each on one H200.", "r²SCAN relaxation, 2 runs (147 to 148 atoms): 25 to 27 s each on one H100.", "PBEsol single point, with a search for lower electronic states, in the DFT code (148 atoms): 47 s on one H100.", "RPBE single point, with a search for lower electronic states, in the DFT code (148 atoms): 48 s on one H100."]}